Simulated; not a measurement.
{"formula": "La2ThS5", "space_group": "Pnma", "property": "spin–orbit splittings at the band edges", "method": {"name": "r²SCAN with spin–orbit coupling", "program": "dft", "known_error": "In our tests on 11 semiconductors with no atom heavier than tellurium, r²SCAN's split-off energies were typically 5% under the measured ones (in Carrier and Wei, arXiv:cond-mat/0403409), while its gaps are usually too narrow, and its spin splittings have had only one test against measurement (Sakano et al., arXiv:1205.3005)."}, "notes": ["The bands, and so the gap, were made self-consistent with spin–orbit coupling, with no atom moved.", "The crystal has an inversion, which with time reversal keeps every level twofold, so no band's spins are split.", "The remaining notes are on the crystal's structure and ground state.", "The gap in r²SCAN is typically 20 to 30% too narrow, by our tests."], "caution": "Some of these results are doubtful; see the notes after them.", "values": {"r²SCAN_gap_without_the_coupling_eV": 1.8, "r²SCAN_gap_with_the_coupling_eV": 1.75, "valence_top_at": "Γ", "conduction_bottom_at": "Γ", "valence_spin_splitting_meV": 0, "valence_spin_splitting_coefficient_α_eV_Å": 0, "conduction_spin_splitting_meV": 0, "conduction_spin_splitting_coefficient_α_eV_Å": 0}, "structure": {"cell": {"a": 12.184, "b": 8.385, "c": 7.647}, "sites": [["La", "8d", 0.1767, 0.001, 0.0227], ["Th", "4c", 0.0087, 0.25, 0.5721], ["S", "4c", 0.0022, 0.25, 0.9549], ["S", "4c", 0.1878, 0.25, 0.3324], ["S", "4c", 0.2847, 0.25, 0.8045], ["S", "8d", 0.0974, 0.5403, 0.6625]], "relaxed_in": "r²SCAN", "starting_structure": "a calculated one from the Materials Project"}, "ground_state": {"method": "r²SCAN", "program": "dft", "energy_above_hull_meV_per_atom": 0, "magnetic_order": "none"}, "notes_on_the_results": {"notes": ["Without the coupling, the valence edge at Γ has three levels within 254 meV. With it, the second pair of levels there lies 131 meV lower than the first, and the third 362 meV lower. The closest fit to one threefold level has a split-off energy of 225 meV. That doesn't count as a value, since without the coupling another level lies only 141 meV beyond them, and may be among those pairs.", "Without the coupling, the conduction edge isn't a threefold level that lies clear of the other bands, so it gets no split-off energy."]}, "run_times": {"this_property": ["r²SCAN+SOC single point with band energies (32 atoms, 18 k-points, with a search for the band edges over many further k-points): 61 s on 16 vCPUs (AMD EPYC)."]}}